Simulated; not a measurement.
{"formula": "ZrO2", "space_group": "P2_1/c", "property": "point defect", "of": {"defect": "interstitial O"}, "method": {"name": "r²SCAN supercell at one k-point, searched from several starting structures in PBEsol, relaxed in VASP, given its energies by single points in our DFT code, corrected for its size, and set against HSE06's band edges, with VASP's changes of energy in a larger supercell of 144 atoms", "program": "VASP 6.6.1 for the supercells' structures, with our DFT code for their energies, our DFT code for the band edges and the permittivity, and pydefect 0.10.1 for the correction", "known_error": "This sort of defect wasn't checked systematically, but donors' levels deeper than 0.1 eV were 0.4 eV from measured ones on average, and anion vacancies' 0.6 eV; formation energies were 0.5 eV off for Schottky and Frenkel pairs, nearly all in halides, and a like calculation of neutral oxygen vacancies was 0.8 eV off; those tests had no larger supercell. All those tests but the oxygen vacancies' had VASP's energies for the supercells, and not our DFT code's. The cells weren't relaxed again in our DFT code, which would usually change the energies only slightly. A capture's relaxation and emission peak are more sensitive to that."}, "notes": ["Charges from +2 to −2 were calculated, in a supercell of 72 atoms whose images lie 9.6 Å apart. There, at one mean-value k-point, away from Γ, VASP relaxed 32 defect structures with PBEsol, and then, with r²SCAN, the best at each charge that the defect held. A relaxation stops, often at its first step in the second functional, once it is predicted to gain under 4 meV more in the first or 8 meV in the second, and that gain is counted. One that runs out of steps may have up to 50 meV left. The size correction (after Kumagai and Oba) uses a static permittivity of 17 to 23 by axis.", "The remaining notes are on the crystal's structure and ground state.", "The gap in r²SCAN is typically 20 to 30% too narrow, by our tests."], "caution": "Some of these results are doubtful; see the notes after them.", "values": {"host_band_gap_eV": 5.21, "stable_charges": [2, 1, 0, -2], "transition_levels": [{"charges": "+2/+1", "above_valence_band_eV": 0.86, "below_conduction_band_eV": 4.35}, {"charges": "+1/0", "above_valence_band_eV": 1.0, "below_conduction_band_eV": 4.21}, {"charges": "0/-2", "above_valence_band_eV": 2.36, "below_conduction_band_eV": 2.85}], "formation_energy_with_fermi_level_at_valence_band_top_eV": {"+2": 0.7, "+1": 1.56, "0": 2.56, "-1": 5.29, "-2": 7.29}, "formation_energy_with_fermi_level_in_mid_gap_eV": 2.08, "growth_for_these_energies": {"favours_the_defect": "most", "chemical_potentials_from_elements_at_0_K_eV": {"O": -1.1}, "in_equilibrium_with": ["O₂ gas at 1000 K and 1 bar"]}, "opposite_growth": {"chemical_potentials_from_elements_at_0_K_eV": {"O": -5.42}, "in_equilibrium_with": ["solid ZrO (structure by analogy)"], "adds_to_formation_energy_eV": 4.32}, "unpaired_electrons": {"+2": 0, "+1": 1, "0": 0, "-2": 0}, "capture_of_a_carrier": {"charge_before": -1, "captures": "hole", "zero_phonon_line_eV": 2.72, "relaxation_energy_eV": null, "mean_phonon_energy_meV": null, "huang_rhys_factor": null, "classical_barrier_to_nonradiative_capture_eV": null, "emission_peak_if_radiative_eV": null, "emission_width_at_300_K_eV": null}}, "structure": {"cell": {"a": 5.154, "b": 5.225, "c": 5.332, "beta": 99.41}, "sites": [["Zr", "4e", 0.2239, 0.0422, 0.2903], ["O", "4e", 0.0503, 0.7427, 0.5222], ["O", "4e", 0.4313, 0.1674, 0.6551]], "relaxed_in": "r²SCAN", "starting_structure": "a measured one from the Crystallography Open Database"}, "ground_state": {"method": "r²SCAN", "program": "our DFT code", "energy_above_hull_meV_per_atom": 0, "magnetic_order": "none"}, "notes_on_the_results": {"notes": ["Aligned by the mean electrostatic potential, HSE06's valence-band top lies 0.70 eV below r²SCAN's, and its conduction-band bottom 0.36 eV above r²SCAN's, whose gap is 4.15 eV with the supercell's settings. Unless it is said below, a deep level stays put while those edges move, so its depth changes by that edge's shift.", "The formation energies and levels are from single points in our DFT code with r²SCAN, at the same k-point, on the structures that VASP relaxed: the perfect cell's and the defect's at charges of +2, +1, 0, −1 and −2. The elements' energies are our DFT code's too, as the chemical potentials are. The structures, the spins, the orbitals that decide which states count, the changes in the larger supercell and the relaxation that follows a capture are VASP's. So are r²SCAN's own gap and band edges above, and the energy by which the perfect crystal traps a carrier, which therefore compares only roughly with the energies here.", "With r²SCAN, VASP also relaxed the states that are stable or nearly so in a larger supercell, of 144 atoms whose images lie 12.5 Å apart, and corrected them likewise. That changed their energies by +0.05 eV at +2, +0.03 eV at +1, 0.00 eV at 0, 0.00 eV at −1 and −0.09 eV at −2. The results include those changes, while the structures, the relaxation that follows a capture and any other state's energy are the first cell's. Counting from the valence-band top, the first cell alone gave (+2/+1) at 0.88 eV; (+1/0) at 1.03 eV; (0/−2) at 2.41 eV.", "The level (0/−2) takes more than one electron at once (negative U), and there the charge −1 lies 0.36 eV higher.", "At a charge of −2, it has 3 Zr at 2.10 to 2.23 Å and 3 O at 2.35 to 2.52 Å, and one O atom has moved 0.9 Å away from it. At a charge of 0, it has 1 O at 1.50 Å, and one O atom has moved 0.8 Å away from it. At a charge of +1, with one unpaired electron and 66% of the atoms' spin on two O, it has 1 O at 1.45 Å. At a charge of +2, it has 2 O at 1.49 to 1.54 Å.", "From its element at 0 K, whatever else that would form, it costs 1.10 eV less.", "At a charge of −1 the defect can capture a hole from the valence-band top, which frees 2.72 eV. The energy that the atoms then give to phonons is uncertain, since before they move the captured carrier may lie partly in a band, so it isn't given, and nor is what follows from it. Any error in HSE06's gap passes into these energies. This capture is at the level (0/−1), 2.72 eV above the valence-band top and 2.49 eV below the conduction-band bottom. That isn't among the levels above, since the state at a charge of −1 misses being stable by 0.36 eV where it comes nearest. In that state, with one unpaired electron and 85% of the atoms' spin on two O, it has 1 O at 2.02 Å and 2 Zr at 2.19 Å, and one O atom has moved 0.8 Å away from it. The hole is taken from its band's edge, though by this method it first traps itself in this crystal, by 0.38 eV, which would lower the zero-phonon line by as much.", "O₂ is taken as no richer than at 1000 K and 1 bar, and all else is at 0 K. With the Fermi level less than 1.56 eV below the conduction-band bottom its energy is below zero, so it would form until it had pushed the Fermi level back.", "The charge +1 is stable by only 0.07 eV, which is within this method's error, so it may not be stable at all. Each charge's spin was chosen in PBEsol, at a k-point that splits degenerate levels, so a higher one may be the true one. Only its likeliest places were calculated, so a lower one may have been missed. Only the nearest neighbours are listed, so longer bonds may be left out. HSE06 often makes so wide a gap too narrow, by a few tenths of an eV or, in the widest, by over 2 eV, so levels may lie further from one edge or both than is given, and one just inside the true gap may be missed. The edges' error also passes into the formation energies of charged states, and of those with a shallow or localised carrier."]}, "run_times": {"this_property": ["Our DFT code, r²SCAN single point, 7 runs: from 8 s (12 atoms, 72 k-points) to 39 s (72 atoms, 1 k-point) on 4 vCPUs, summing to 2.7 min.", "Our DFT code, HSE06 single point with band energies (12 atoms, 40 k-points, bands at 5 k-points): 29 s on 16 vCPUs (AMD EPYC).", "Our DFT code, r²SCAN single point with band energies (12 atoms, 126 k-points, bands at 4 k-points): 7 s on 4 vCPUs (AMD EPYC).", "Our DFT code, r²SCAN DFPT Γ-point phonons, permittivity and Born charges with their ground state (12 atoms, 72 k-points, further k-points of its own for the field's response): 28 s on 16 vCPUs (Intel Xeon).", "pydefect, finite-size charge corrections, 33 runs: 2 to 3 s each on 4 vCPUs, summing to 74 s.", "Its runs, timed or not, include those on the perfect crystal, and any on an element, but not those behind its hull of competing phases."]}}